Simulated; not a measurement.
{"formula": "NaCrP2S6", "space_group": "P2_1/c", "property": "orbital make-up of the electronic states", "method": {"name": "r²SCAN, with Löwdin's projections of the states", "program": "our DFT code", "known_error": "In our tests on 61 crystals, our DFT code and VASP agreed within 0.05 eV on a centre and 1 point on a share nine times in ten, but another choice of orbitals often changes a share by 10 to 60% of itself, and typically moves a centre by 0.1 eV, or by 0.3 for an early metal's d and 0.7 for a metal's p."}, "notes": ["Our DFT code projects the states on free atoms' orbitals, made orthogonal by Löwdin's method, and our own script averages over energy, so counts and shares are approximate.", "A shell's centre is the mean energy of the middle 80% of its filled states, over all its element's atoms, and its marks are the means around their 10% and 90% points. Its count includes its share of the bonds, so a formally empty shell has one too.", "Energies are from the valence-band top, and states are counted down to −17 eV. A shell may have gaps between its marks, so its centre is a mean and needn't be a level. Weight in a distant band can pull a mark far out, and the centre too.", "The shares of the highest filled and the lowest empty state are means over any states that are degenerate with them. Those within 0.3 eV can differ, since a flatter band nearby can outweigh that state.", "The rest of the states lies in shells that aren't named, such as most elements' outer s, or in no orbital, as between the atoms. Most metals' empty p shells aren't projected on, so their neighbours' counts and shares take in part of that weight.", "The remaining notes are on the crystal's structure and ground state.", "r²SCAN can choose the wrong magnetic order, or give one to a crystal that really has none."], "caution": "The crystal's structure or ground state is in some doubt; see the notes after the results.", "structure": {"cell": {"a": 7.309, "b": 5.91, "c": 22.472, "beta": 108.63}, "sites": [["Na", "4e", 0.241, 0.0683, 0.2786], ["Cr", "4e", 0.0236, 0.7484, 0.5396], ["P", "4e", 0.0837, 0.7426, 0.8852], ["P", "4e", 0.2276, 0.2433, 0.1283], ["S", "4e", 0.1558, 0.0892, 0.397], ["S", "4e", 0.1517, 0.6187, 0.3153], ["S", "4e", 0.1871, 0.5798, 0.4713], ["S", "4e", 0.2306, 0.0803, 0.547], ["S", "4e", 0.2835, 0.5905, 0.6248], ["S", "4e", 0.3726, 0.1039, 0.7067]], "relaxed_in": "r²SCAN", "starting_structure": "a calculated one from the Materials Cloud three-dimensional crystals database, as copied in the data set Massive Atomic Diversity"}, "values": {"filled_shells": {"Cr 3d": {"electrons_per_atom": 4.7, "centre_eV": -1.91, "lower_mark_eV": -4.8, "upper_mark_eV": -0.5}, "P 3p": {"electrons_per_atom": 2.9, "centre_eV": null, "lower_mark_eV": null, "upper_mark_eV": -2.3}, "S 3p": {"electrons_per_atom": 4.6, "centre_eV": -2.32, "lower_mark_eV": -5.8, "upper_mark_eV": -0.4}}, "shares_within_0.3_eV_of_the_valence_band_top_percent": {"S 3p": 81, "Cr 3d": 12, "P 3p": 3, "the rest": 4}, "shares_within_0.3_eV_of_the_conduction_band_bottom_percent": {"Cr 3d": 54, "S 3p": 34, "P 3p": 3, "the rest": 9}, "shares_of_the_highest_filled_state_percent": {"S 3p": 81, "Cr 3d": 12, "P 3p": 3, "the rest": 5}, "shares_of_the_lowest_empty_state_percent": {"Cr 3d": 55, "S 3p": 32, "P 3p": 4, "the rest": 9}}, "ground_state": {"method": "r²SCAN", "program": "our DFT code", "energy_above_hull_meV_per_atom": 12, "magnetic_order": "antiferromagnetic"}, "notes_on_the_results": {"notes": ["Part of P 3p lies far down, among the s bands, which pull its lower mark down to −13.0 eV, and can pull its centre too, which comes out at −6.93 eV, so neither is given as a value.", "The remaining notes are on the crystal's structure and ground state.", "The crystal lies 12 meV per atom above another structure of this formula, one from the Materials Project in space group Fdd2.", "Without a U, the gap in r²SCAN of a compound with moments on an open d shell can be several times too narrow."]}, "run_times": {"this_property": ["Our DFT code, r²SCAN single point with density of states (40 atoms, 60 k-points, 240-point k-mesh for the density of states, spin-polarised): 12 min on 16 vCPUs (AMD EPYC)."]}}